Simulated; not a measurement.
{"title": "On LaCl₃(10-10), one La atom takes 2 I in exchange for the surface's halide", "sort": "ligand exchange", "process": "A model of a step in thermal atomic layer etching. Materials and reagents are varied systematically, so this pair needn't be a known or workable etch.", "surface": "LaCl₃(10-10). The reacting atom is one of the top La atoms, chosen for its low coordination. It starts with 8 Cl as neighbours, of which no Cl is terminal.", "notation": "Each energy is that of its equation's right side less the left, so it's negative where energy is released. What isn't in square brackets is a gas.", "series": [{"series": "On chlorides, heavier halides and chlorinated surfaces, a metal atom takes 2 I in exchange for the surface's halide", "what_changes": "the surface", "here": "LaCl₃(10-10)"}, {"series": "On LaCl₃(10-10), one La atom takes 2 of an anionic ligand in exchange for the surface's halide", "what_changes": "the ligand", "here": "I"}, {"series": "On LaCl₃(10-10), one La atom takes one I after another", "what_changes": "their number", "here": 2}], "method": {"slab": "The slab was cut from the crystal, at r²SCAN+rVV10's lattice, as a stoichiometric and nonpolar one whose ending the learned potential PET-MAD chose. Both its sides were relaxed in r²SCAN+rVV10 before its lowest atoms were held. For this record DFT relaxed all but the 24 held atoms of the slab's 96 (La₂₄Cl₇₂), in a periodic cell of 14.92 by 15.09 Å at 60° (1.96 nm²) that is 32.5 Å high.", "dft": "Plane-wave PAW DFT in our DFT code, with a cutoff of 570 eV (around which the plane waves fade out), the Γ point alone, Gaussian smearing of 0.02 eV and a dipole correction. Each gas is one molecule in a box, at the same cutoff. Structures were converged on r²SCAN+rVV10's own forces, to 0.03 eV/Å unless a doubt says otherwise, by our optimiser, in which a learned potential only chooses the next point. Each energy is then a single point with a search for lower electronic states, magnetic ones included. The values in HSE06-D3(BJ), rev-vdW-DF2, RPBE and ωB97M-V are such single points on r²SCAN+rVV10's structures, and not those methods' own minima or saddles. RPBE has no dispersion term, so can put a state that dispersion binds, as it does a large adsorbed molecule, far too high.", "search": "Each changed surface was searched with the potential PET-MAD-S 1.6, learned from r²SCAN without spin, with D3(BJ) added, in 144 to 480 relaxations from random starts, short hot dynamics, ligands placed anew and hops of anions. Only forms in which every ligand is whole and bonded to the reacting atom, and no other metal atom has moved by over 1.6 Å, were counted. Those counts include a deeper search, from new starts and with more moves of anions, for the surface with 2 I on its La atom and 2 Cl fewer and the surface without its La atom and 3 Cl. The vacancy was also searched without the limit on moves, which gained 0.1 eV at most. Molecules' shapes and spins were searched with the learned potential OrbMol-v2. DFT relaxed the lowest one or few of each, and its own lowest is given. A lower form may exist.", "crystal": "The bulk crystal is LaCl₃ in the space group P6_3/m, relaxed in r²SCAN+rVV10, with a 4×4×5 mesh of k-points."}, "known_errors": ["This sort missed our check against the temperatures at which chlorosilanes and TiCl₄ begin to etch fluoride powders, which tests only an order. Over 17 cases, the energy of an atom's whole removal from one flat face in r²SCAN+rVV10 put 28 of 38 like pairs (74%) in the measured order, where the mark was 75% and chance gives 50%. Those cases rest on seven slabs, and no other ligand or sort of surface was tested.", "A search with twice the effort and another seed led DFT to a form of one of the changed surfaces over 0.1 eV lower in 11 of 46 repeated cases (by up to 1.33 eV). Those repeats were made without any deeper search. On halides, slabs with 1.5 to 2.1 times the atoms changed 12 cases' energies by 0.076 eV on average (2.1% of their mean size), and by at most 0.22. VASP, on the same structures and where it found the same total moments, changed 26 cases' energies by 0.035 eV on average (1.3% of their mean size), and by at most 0.18. A finer k-mesh changed 24 cases' energies by 0.007 eV on average (0.2% of their mean size), and by at most 0.08.", "With two or more ligands on the atom, one search alone can miss a far lower form. ", "Molecules and crystals passed our check of the changes between like cases, against measured or tabulated enthalpies, which include the vibrations that these energies lack. r²SCAN+rVV10's mean errors, with their shares of the enthalpies' mean size, were 0.17 eV (5%) for 19 sublimations of halides, 0.10 eV (9%) for 13 gaseous dimers and adducts, 0.31 eV (33%) for 9 gas reactions that each exchange two to four F for Cl (half of it from InF₃ alone) and 0.33 eV (35%) for 4 reactions that form gaseous acetylacetonates. In the first two groups its values mostly lie above the enthalpies. On r²SCAN+rVV10's structures the four shares were 4, 8, 50 and 52% in HSE06-D3(BJ); 11, 10, 39 and 46% in rev-vdW-DF2; 43, 42, 41 and 53% in RPBE; 4, 5, 35 and 24% in ωB97M-V.", "Energies are electronic ones, extrapolated to no smearing, with no zero-point, thermal or entropy terms and no spin–orbit coupling. They hold for this slab and coverage, and the slab's size wasn't varied for this case.", "These are differences between minima. No barrier was calculated, nor any decomposition of the ligands, and each gas is the one written molecule, though some would condense or form larger ones."], "values": [{"quantity": "energy to take up the last ligand from its acid", "definition": "[the surface with 1 I on its La atom and 1 Cl fewer] + HI → [the surface with 2 I on its La atom and 2 Cl fewer] + HCl", "eV": {"r²SCAN+rVV10": -0.04, "HSE06-D3(BJ)": -0.18, "rev-vdW-DF2": 0.0, "RPBE": 0.05, "ωB97M-V": -0.05}, "agreement": "The 4 methods with dispersion span 0.18 eV. RPBE, without dispersion, has the opposite sign to r²SCAN+rVV10."}, {"quantity": "energy for the atom to leave with its ligands", "definition": "[the surface with 2 I on its La atom and 2 Cl fewer] → [the surface without its La atom and 3 Cl] + LaClI₂", "eV": {"r²SCAN+rVV10": 5.07, "HSE06-D3(BJ)": 5.44, "rev-vdW-DF2": 4.65, "RPBE": 2.22, "ωB97M-V": 5.62}, "agreement": "The 4 methods with dispersion agree on the sign, and span 0.97 eV, or 19% of r²SCAN+rVV10's value. RPBE, without dispersion, has the same sign as r²SCAN+rVV10."}, {"quantity": "energy for the atom to leave as its plain halide", "definition": "[the starting surface] → [the surface without its La atom and 3 Cl] + LaCl₃", "eV": {"r²SCAN+rVV10": 4.93, "HSE06-D3(BJ)": 5.1, "rev-vdW-DF2": 4.51, "RPBE": 2.21, "ωB97M-V": 5.44}, "agreement": "The 4 methods with dispersion agree on the sign, and span 0.93 eV, or 19% of r²SCAN+rVV10's value. RPBE, without dispersion, has the same sign as r²SCAN+rVV10."}, {"quantity": "energy of the whole removal from this site", "definition": "[the starting surface] + 2 HI → [the surface without its La atom and 3 Cl] + LaClI₂ + 2 HCl", "eV": {"r²SCAN+rVV10": 4.97, "HSE06-D3(BJ)": 5.07, "rev-vdW-DF2": 4.63, "RPBE": 2.31, "ωB97M-V": 5.51}, "agreement": "The 4 methods with dispersion agree on the sign, and span 0.88 eV, or 18% of r²SCAN+rVV10's value. RPBE, without dispersion, has the same sign as r²SCAN+rVV10."}, {"quantity": "energy of the whole removal from the bulk crystal", "definition": "[one La atom's share of the bulk crystal] + 2 HI → LaClI₂ + 2 HCl", "eV": {"r²SCAN+rVV10": 3.53, "HSE06-D3(BJ)": 3.62, "rev-vdW-DF2": 3.31, "RPBE": 1.59, "ωB97M-V": 3.87}, "agreement": "The 4 methods with dispersion agree on the sign, and span 0.56 eV, or 16% of r²SCAN+rVV10's value. RPBE, without dispersion, has the same sign as r²SCAN+rVV10."}], "states": {"about": "All of these are r²SCAN+rVV10's, unless a key names another method. An atom's number is its place in the cell, and a bonded neighbour is any atom within about 1.3 times the sum of the covalent radii. A slab's gap and edges are those of the whole thin slab at its k-points, surface states and underside included, so they aren't the material's own. Where a molecule has no bound empty level, its LUMO is a state of its box. The dipole is the whole cell's, and is positive where its positive end is on top. Numbers differ from state to state. Positions are those of the reacting atom, its ligands and their bonded neighbours, or of the atoms around a vacancy, with the vacuum along +z.", "each": [{"state": "the starting surface", "formula": "La₂₄Cl₇₂", "bonded_neighbours_Å": {"La22": "8 Cl at 2.87 to 3.00"}, "bonds_that_tie_it_to_the_surface_Å": {"La22": [2.87, 2.87, 2.89, 2.93, 2.95, 2.95, 3.0, 3.0]}, "bader_charges_e": {"La22": 2.14}, "gap_eV": {"r²SCAN+rVV10": 4.34, "HSE06-D3(BJ)": 5.71}, "band_edges_from_the_vacuum_eV": {"r²SCAN+rVV10": {"highest_filled": -8.01, "lowest_empty": -3.68}, "HSE06-D3(BJ)": {"highest_filled": -8.57, "lowest_empty": -2.87}}, "dipole_e_Å": -0.01, "positions_Å": "La22 11.19 1.09 16.20; Cl56 10.42 -1.09 14.37; Cl57 13.23 -1.09 16.48; Cl65 12.98 1.09 13.88; Cl75 10.42 3.28 14.37; Cl76 13.23 3.28 16.48; Cl77 8.31 1.09 15.90; Cl85 10.32 -1.09 17.85; Cl89 10.31 3.28 17.85"}, {"state": "the surface with 1 I on its La atom and 1 Cl fewer", "formula": "La₂₄ICl₇₁", "other_starts_relaxed_by_dft_lie_higher_by_eV": [0.0, 0.21, 0.47], "bonded_neighbours_Å": {"La22": "Cl85 2.87, Cl77 2.90, Cl65 2.94, Cl56 2.94, Cl75 2.96, Cl57 2.97, Cl76 3.01, I96 3.26"}, "bonds_that_tie_it_to_the_surface_Å": {"La22": [2.87, 2.9, 2.94, 2.94, 2.96, 2.97, 3.01]}, "ligands'_bonds_to_metal_atoms_Å": ["I: I96–La20 3.26, I96–La22 3.26"], "rise_from_its_starting_place_Å": 0.01, "bader_charges_e": {"La22": 2.11, "I96": -0.62}, "gap_eV": {"r²SCAN+rVV10": 3.35, "HSE06-D3(BJ)": 4.55}, "dipole_e_Å": -0.06}, {"state": "the surface with 2 I on its La atom and 2 Cl fewer", "formula": "La₂₄I₂Cl₇₀", "other_starts_relaxed_by_dft_lie_higher_by_eV": [0.19, 0.22, 0.46], "bonded_neighbours_Å": {"La22": "Cl77 2.91, Cl65 2.94, Cl56 2.94, Cl75 2.94, Cl57 2.98, Cl76 2.98, I96 3.26, I95 3.26"}, "bonds_that_tie_it_to_the_surface_Å": {"La22": [2.91, 2.94, 2.94, 2.94, 2.98, 2.98]}, "ligands'_bonds_to_metal_atoms_Å": ["I: I95–La20 3.24, I95–La22 3.26", "I: I96–La14 3.24, I96–La22 3.26"], "rise_from_its_starting_place_Å": 0.03, "bader_charges_e": {"La22": 2.07, "I95": -0.61, "I96": -0.61, "sum over the ligands": -1.23}, "gap_eV": {"r²SCAN+rVV10": 3.32, "HSE06-D3(BJ)": 4.49}, "band_edges_from_the_vacuum_eV": {"r²SCAN+rVV10": {"highest_filled": -7.09, "lowest_empty": -3.77}, "HSE06-D3(BJ)": {"highest_filled": -7.49, "lowest_empty": -3.0}}, "dipole_e_Å": -0.11, "positions_Å": "La14 11.18 -3.36 16.22; La20 11.18 5.54 16.21; La22 11.20 1.09 16.23; Cl56 10.40 -1.11 14.46; Cl57 13.19 -1.11 16.47; Cl65 12.96 1.09 13.88; Cl75 10.40 3.30 14.46; Cl76 13.19 3.30 16.47; Cl77 8.30 1.09 15.90; I95 10.20 3.33 18.38; I96 10.20 -1.15 18.38"}, {"state": "HI", "formula": "HI", "bonded_neighbours_Å": {"H1": "I2 1.61"}, "bader_charges_e": {"H1": -0.06, "I2": 0.06}}, {"state": "HCl", "formula": "HCl", "bonded_neighbours_Å": {"H1": "Cl2 1.28"}, "bader_charges_e": {"H1": 0.29, "Cl2": -0.29}}, {"state": "the surface without its La atom and 3 Cl", "formula": "La₂₃Cl₆₉", "other_starts_relaxed_by_dft_lie_higher_by_eV": [0.01, 0.19, 0.56], "bonded_neighbours_Å": {"Cl55": "La13 2.77, La14 2.88", "Cl73": "La21 2.77, La20 2.88", "Cl63": "La17 2.80, La16 2.80", "Cl85": "La20 2.76, La16 2.98", "Cl81": "La14 2.76, La17 2.98", "La14": "Cl81 2.76, Cl54 2.85, Cl55 2.88, Cl59 2.89, Cl82 2.90, Cl56 2.90, Cl76 2.94", "La20": "Cl85 2.76, Cl61 2.85, Cl73 2.88, Cl84 2.89, Cl68 2.89, Cl70 2.90, Cl69 2.93", "La16": "9 Cl at 2.80 to 3.09"}, "gap_eV": {"r²SCAN+rVV10": 4.16, "HSE06-D3(BJ)": 5.48}, "dipole_e_Å": 0.16, "positions_Å": "La14 18.58 9.74 15.98; La16 22.20 16.32 14.21; La20 18.58 18.67 15.98; Cl55 17.50 12.23 15.02; Cl63 20.38 14.20 14.05; Cl73 17.50 16.18 15.02; Cl81 20.50 11.62 16.61; Cl85 20.50 16.79 16.61"}, {"state": "LaClI₂", "formula": "LaI₂Cl", "bonded_neighbours_Å": {"La1": "Cl2 2.56, I4 2.96, I3 2.96"}, "bader_charges_e": {"La1": 1.94, "Cl2": -0.67, "I3": -0.63, "I4": -0.63}, "homo_lumo_gap_eV": {"r²SCAN+rVV10": 3.55, "HSE06-D3(BJ)": 4.17}, "positions_Å": "La1 7.55 9.13 8.42; Cl2 8.12 9.92 10.79; I3 7.47 6.20 8.00; I4 8.58 10.80 6.20"}, {"state": "LaCl₃", "formula": "LaCl₃", "bonded_neighbours_Å": {"La1": "Cl3 2.58, Cl4 2.58, Cl2 2.58"}, "bader_charges_e": {"La1": 2.07, "Cl4": -0.69}}]}, "run_times": ["r²SCAN+rVV10 relaxation in our DFT code, with the learned potential PET-MAD choosing the steps, 17 runs (92 to 96 atoms): 38 to 284 s each on 16 vCPUs (AMD EPYC, Intel Xeon).", "r²SCAN+rVV10 single point in our DFT code, with a search for lower electronic states, 17 runs (92 to 96 atoms): 76 to 336 s each on 16 vCPUs (AMD EPYC, AMD EPYC 9755, Intel Xeon, Intel Xeon 6975P-C).", "search for low forms with the learned potential PET-MAD and D3(BJ), 7 runs (92 to 96 atoms): 737 to 2,035 s each on 16 vCPUs (AMD EPYC, Intel Xeon).", "search for low forms with the learned potential PET-MAD and D3(BJ) (96 atoms): 1,406 s on 32 vCPUs (AMD EPYC).", "rev-vdW-DF2 single point in our DFT code, with a search for lower electronic states, 5 runs (92 to 96 atoms): 58 to 242 s each on 16 vCPUs (AMD EPYC, AMD EPYC 9755, Intel Xeon Platinum 8259CL).", "RPBE single point in our DFT code, with a search for lower electronic states, 5 runs (92 to 96 atoms): 40 to 178 s each on 16 vCPUs (AMD EPYC, Intel Xeon Platinum 8259CL).", "HSE06-D3(BJ) single point in our DFT code, with a search for lower electronic states, 3 runs (92 to 96 atoms): 18 to 22 s each on one H200.", "ωB97M-V single point in our DFT code, with a search for lower electronic states, 3 runs (96 atoms): 46 to 47 s each on one H100.", "HSE06-D3(BJ) single point in our DFT code, with a search for lower electronic states, 2 runs (96 atoms): 17 s each on one H100.", "search for a molecule's low forms with the learned potential OrbMol-v2, 4 runs (2 to 4 atoms): 9 to 14 s each on 8 vCPUs (AMD EPYC).", "r²SCAN+rVV10 relaxation of a molecule in our DFT code, with the learned potential OrbMol-v2 choosing the steps, 4 runs (2 to 4 atoms): 12 to 29 s each on 16 vCPUs (AMD EPYC, Intel Xeon).", "r²SCAN+rVV10 single point of a molecule in our DFT code, with a search for lower electronic states, 4 runs (2 to 4 atoms): 37 to 132 s each on 8 vCPUs (AMD EPYC, Intel Xeon).", "rev-vdW-DF2 single point of a molecule in our DFT code, with a search for lower electronic states, 4 runs (2 to 4 atoms): 21 to 145 s each on 8 vCPUs (AMD EPYC, Intel Xeon).", "RPBE single point of a molecule in our DFT code, with a search for lower electronic states, 4 runs (2 to 4 atoms): 9 to 91 s each on 8 vCPUs (AMD EPYC, Intel Xeon).", "HSE06-D3(BJ) single point of a molecule in our DFT code, with a search for lower electronic states, 3 runs (2 to 4 atoms): 17 to 31 s each on 8 vCPUs (AMD EPYC).", "ωB97M-V single point of a molecule in our DFT code, with a search for lower electronic states, 3 runs (2 to 4 atoms): 60 to 90 s each on 8 vCPUs (AMD EPYC).", "ωB97M-V single point in our DFT code, with a search for lower electronic states, 2 runs (92 atoms): 45 to 48 s each on one H200.", "HSE06-D3(BJ) single point of a molecule in our DFT code, with a search for lower electronic states (4 atoms): 9 s on one H100.", "ωB97M-V single point of a molecule in our DFT code, with a search for lower electronic states (4 atoms): 14 s on one H100.", "r²SCAN+rVV10 single point of the bulk crystal in our DFT code, with a search for lower electronic states (8 atoms): 7 s on 16 vCPUs (AMD EPYC).", "rev-vdW-DF2 single point of the bulk crystal in our DFT code, with a search for lower electronic states (8 atoms): 5 s on 16 vCPUs (AMD EPYC).", "RPBE single point of the bulk crystal in our DFT code, with a search for lower electronic states (8 atoms): 5 s on 16 vCPUs (AMD EPYC).", "HSE06-D3(BJ) single point of the bulk crystal in our DFT code, with a search for lower electronic states (8 atoms): 97 s on 16 vCPUs (AMD EPYC).", "ωB97M-V single point of the bulk crystal in our DFT code, with a search for lower electronic states (8 atoms): 18 s on one H200."]}